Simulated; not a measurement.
{"formula": "Ba2SrCaO4", "space_group": "P2/m", "property": "Bader charges", "method": {"name": "r²SCAN, with Bader's analysis of the density", "program": "our DFT code", "known_error": "In our tests on over 100 crystals, our DFT code's and VASP's mean charges of an element differed by 0.01 e in the median, and by about 0.3 e at most, in perchlorates, where our DFT code's match a calculation with all the electrons."}, "notes": ["A Bader charge is not an oxidation state: in a salt it's usually smaller, and in an alloy it also counts how the atoms share the space.", "Our own script averages the atoms' charges, and gives any maximum of the density on a bond between two like atoms of a non-metal or metalloid to those atoms.", "The remaining notes are on the crystal's structure and ground state.", "The gap in r²SCAN is typically 20 to 30% too narrow, by our tests."], "structure": {"cell": {"a": 6.422, "b": 3.712, "c": 6.491, "beta": 109.21}, "sites": [["Ba", "1a", 0, 0, 0], ["Ba", "1e", 0.5, 0.5, 0], ["Sr", "1f", 0, 0.5, 0.5], ["Ca", "1g", 0.5, 0, 0.5], ["O", "2m", 0.2499, 0, 0.7283], ["O", "2n", 0.2635, 0.5, 0.2737]], "relaxed_in": "r²SCAN", "starting_structure": "a calculated one from the Alexandria database"}, "values": {"mean_charges_e": {"Ba": 1.46, "Sr": 1.54, "Ca": 1.56, "O": -1.51}, "mean_basin_volumes_Å3": {"Ba": 23.5, "Sr": 17.0, "Ca": 13.1, "O": 17.2}}, "ground_state": {"method": "r²SCAN", "program": "our DFT code", "energy_above_hull_meV_per_atom": 72, "magnetic_order": "none"}, "run_times": {"this_property": ["Our DFT code, r²SCAN single point with Bader charges (8 atoms, 250 k-points): 14 s on 4 vCPUs (AMD EPYC)."]}}